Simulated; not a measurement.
{"formula": "K4Be3O5", "space_group": "C2/c", "property": "electronic permittivity and Born charges", "method": {"name": "HSE06 perturbation theory, with the ions held, on the structure from r²SCAN", "program": "dft", "known_error": "In our tests of HSE06 on 19 crystals without moments, the electronic permittivity was typically 2% from the measured one, and at worst 35% too low."}, "notes": ["The indices and the reflectance, at normal incidence, hold well below the gap and above the vibrations, and the polarisability is by Clausius and Mossotti's relation. A single permittivity is a mean over directions, and the single index and the reflectance follow from the mean electronic permittivity. The principal indices are listed lowest first, and the birefringence is their spread.", "Tensors have x along a and y in the plane of a and b, and a Born tensor is that of the atom at its site's listed position, with a row for each direction of the field. An element's sites are numbered in the structure's order.", "The structure's stability wasn't tested in HSE06.", "The remaining notes are on the crystal's structure and ground state.", "The gap in r²SCAN is typically 20 to 30% too narrow, by our tests."], "values": {"electronic_permittivity": 2.48, "refractive_index": 1.57, "principal_refractive_indices": [1.568, 1.572, 1.585], "birefringence": 0.016, "reflectance_below_the_gap": 0.05, "electronic_polarisability_Å3_per_formula_unit": 13.8, "electronic_permittivity_tensor": [[2.47, 0, -0.01], [0, 2.51, 0], [-0.01, 0, 2.46]], "born_charges_e": [{"site": "K1", "mean": 1.16, "tensor": [[1.18, -0.07, 0.01], [-0.06, 1.1, -0.12], [-0.01, -0.1, 1.19]]}, {"site": "K2", "mean": 1.16, "tensor": [[1.18, -0.03, -0.01], [-0.03, 1.07, -0.09], [0, -0.08, 1.24]]}, {"site": "Be1", "mean": 1.38, "tensor": [[1.54, 0, 0.11], [0, 2.14, 0], [0.12, 0, 0.46]]}, {"site": "Be2", "mean": 1.54, "tensor": [[1.28, 0, 0.03], [0, 2.06, 0], [0.03, 0, 1.28]]}, {"site": "Be3", "mean": 1.43, "tensor": [[0.6, 0, -0.08], [0, 2.22, 0], [-0.08, 0, 1.49]]}, {"site": "O1", "mean": -1.79, "tensor": [[-1.35, 0, -0.01], [0, -2.78, 0], [-0.01, 0, -1.23]]}, {"site": "O2", "mean": -1.8, "tensor": [[-1.36, 0.02, 0.05], [0.03, -1.97, 0.04], [0.07, 0.03, -2.08]]}, {"site": "O3", "mean": -1.8, "tensor": [[-2.03, 0.04, -0.07], [0.01, -2.03, -0.02], [-0.09, -0.01, -1.34]]}]}, "structure": {"cell": {"a": 10.28, "b": 7.214, "c": 10.733, "beta": 118.1}, "sites": [["K", "8f", 0.1659, 0.107, 0.0937], ["K", "8f", 0.1726, 0.4203, 0.5767], ["Be", "4e", 0, 0.2314, 0.25], ["Be", "4e", 0, 0.5197, 0.25], ["Be", "4e", 0, 0.8096, 0.25], ["O", "4e", 0, 0.021, 0.25], ["O", "8f", 0.052, 0.324, 0.8783], ["O", "8f", 0.1274, 0.3609, 0.2672]], "relaxed_in": "r²SCAN", "starting_structure": "a calculated one from the Materials Project"}, "ground_state": {"method": "r²SCAN", "program": "dft", "energy_above_hull_meV_per_atom": 0, "magnetic_order": "none"}, "run_times": {"this_property": ["HSE06 single point (24 atoms, 9 k-points): 10 s on 16 vCPUs (AMD EPYC).", "HSE06 DFPT permittivity and Born charges with their ground state (24 atoms, 9 k-points, further k-points of its own for the field's response): 58 s on 16 vCPUs (AMD EPYC).", "Together these used 18 vCPU-minutes."]}}